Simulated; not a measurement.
{"formula": "ZrMnRu2", "space_group": "P4/mmm", "property": "relaxed structure and formation energy", "method": {"name": "r²SCAN", "program": "dft", "known_error": "On magnetic metals in our tests, it missed measured formation enthalpies by 0.08 eV per atom and volumes by 2% on average. Its competing phases and elements may have used any of our builds. Put on one zero, their energies agreed within 0.13 meV per atom in nine of ten, but about one magnetic run in fifty ended in another state."}, "notes": ["A learned potential took the relaxation's first steps, and DFT finished it. No distortion of lower symmetry was looked for, except any that an order of spins or orbitals brings, so the crystal may be unstable against one.", "The hull is built from a list of measured and predicted phases of these elements, in the same method. Most of those were relaxed by a learned potential and then loosely by DFT, which in a few left the potential's cell as it was.", "In our tests the cohesive energies of 22 transition metals missed by 0.4 eV per atom on average, and a compound carries its elements' errors in proportion.", "The states at the Fermi level are averaged over about 0.1 eV.", "The formation energy is relative to ω-Zr (lower in r²SCAN than its usual form), antiferromagnetic δ-Mn (lower in r²SCAN than its usual form) and hcp Ru.", "Our list of phases has no other structure of this formula, so none was compared.", "r²SCAN can give a metal moments that are too large, or that the real one lacks, and can choose the wrong order."], "structure": {"cell": {"a": 4.392, "c": 3.204}, "sites": [["Zr", "1a", 0, 0, 0], ["Mn", "1c", 0.5, 0.5, 0], ["Ru", "2e", 0, 0.5, 0.5]], "relaxed_in": "r²SCAN", "before_relaxation": {"source": "a calculated one from the Alexandria database", "space_group": "P4/mmm", "cell": {"a": 4.407, "c": 3.223}, "sites": [["Zr", "1a", 0, 0, 0], ["Mn", "1c", 0.5, 0.5, 0], ["Ru", "2e", 0, 0.5, 0.5]]}}, "values": {"formation_energy_eV_per_atom": -0.406, "energy_above_hull_meV_per_atom": 14, "cohesive_energy_eV_per_atom": 5.78, "band_gap_eV": 0.0, "states_at_fermi_level_per_eV_per_atom": 0.47, "unenhanced_sommerfeld_coefficient_mJ_per_K2_per_mol_of_atoms": 1.11, "density_g_per_cm3": 9.36, "volume_Å3_per_atom": 15.45, "magnetic_order": "ferromagnetic", "kind_of_order_is_decided_in_this_method": true, "net_moment_μB_per_formula_unit": 3.51, "dimensions_of_bonding": 3, "is_polar": false, "nearest_neighbours_Å": {"Mn–Ru": 2.72, "Zr–Ru": 2.72}, "neighbours": {"Zr": "8 Ru at 2.72 Å, 4 Mn at 3.11 Å and 2 Zr at 3.20 Å", "Mn": "8 Ru at 2.72 Å and 4 Zr at 3.11 Å", "Ru": "4 Zr at 2.72 Å, 4 Mn at 2.72 Å and 6 Ru (4 at 3.11 and 2 at 3.20 Å)"}, "shortest_distances_of_other_pairs_Å": {"Mn–Mn": 3.2}, "lowest_mixture_of_other_formulas": [{"formula": "MnRu", "space_group": "Pm-3m", "share_of_atoms": 0.5, "formation_energy_eV_per_atom": -0.122, "structure_is_by_analogy": true}, {"formula": "ZrRu", "space_group": "Pm-3m", "share_of_atoms": 0.5, "formation_energy_eV_per_atom": -0.72, "structure_is_from": "the Materials Project"}], "energy_above_that_mixture_meV_per_atom": 14}, "run_times": {"relaxation_and_ground_state": ["The learned potential PET-OMat, first guess at the structure, which DFT may not use (4 atoms): 9 s on 4 vCPUs (AMD EPYC).", "r²SCAN single point, 12 runs (spin-polarised): from 7 s (4 atoms, 144 k-points) to 23 s (8 atoms, 384 k-points, light settings) on 4 vCPUs (Intel Xeon), summing to 2.9 min.", "r²SCAN single point, 6 runs (spin-polarised): from 9 s (8 atoms, 704 k-points) to 1.8 min (16 atoms, 832 k-points) on 16 vCPUs, summing to 2.9 min.", "r²SCAN relaxation (4 atoms, 588 k-points, spin-polarised, 5 steps): 19 s on 4 vCPUs (Intel Xeon).", "r²SCAN relaxation, 3 runs (spin-polarised): from 14 s (8 atoms, 288 k-points, 4 steps) to 67 s (16 atoms, 832 k-points, 4 steps) on 16 vCPUs, summing to 1.7 min.", "r²SCAN single point with band energies (4 atoms, 3,328 k-points, bands at 317 k-points, spin-polarised): 21 s on 16 vCPUs (Intel Xeon).", "Together these used 93 vCPU-minutes."]}}